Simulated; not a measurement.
{"formula": "La6Co2Ir", "space_group": "P-31m", "property": "relaxed structure and formation energy", "method": {"name": "r²SCAN+rVV10", "program": "our DFT code", "known_error": "On layered crystals in our tests, it missed measured formation enthalpies by 0.08 eV per atom and volumes by 1.9% on average. Its competing phases and elements may have used any of our builds. Put on one zero, their energies agreed within 0.13 meV per atom in nine of ten, but about one magnetic run in fifty ended in another state."}, "notes": ["A learned potential took the relaxation's first steps, and DFT finished it. No distortion of lower symmetry was looked for, except any that an order of spins or orbitals brings, so the crystal may be unstable against one.", "The values with spin–orbit coupling rest on a further run, with no atom moved and the spins started along c. All the others leave it out. In our tests on six compounds, our DFT code and VASP differed by 0.01 eV per atom on average in the coupling's effect on the formation energy.", "The hull is built from a list of measured and predicted phases of these elements, in the same method. Most of those were relaxed by a learned potential and then loosely by DFT, which in a few left the potential's cell as it was.", "In our tests the cohesive energies of 22 transition metals missed by 0.4 eV per atom on average, and a compound carries its elements' errors in proportion.", "The states at the Fermi level are averaged over about 0.1 eV.", "Our list of phases has no other structure of this formula, so none was compared.", "r²SCAN puts the magnetic metals Cr, Fe and Co too low in energy beside many of their compounds, so one that has been made can seem unstable, most of all where that element is among its competing phases. In our tests, the formation energies of CoSb, Co₂P, Zr₂Co, HfCo₂, FeGe, FeSi and Cr₃Si lay about 0.1 to 0.2 eV per atom above measured ones, but those of Pt's alloys with Cr or Fe (CrPt₃, FePt, FePt₃ and Fe₃Pt) lay about as far below."], "caution": "Some of these results are doubtful; see the notes after them.", "values": {"formation_energy_eV_per_atom": -0.134, "energy_above_hull_meV_per_atom": 118, "cohesive_energy_eV_per_atom": 4.91, "band_gap_eV": 0.0, "states_at_fermi_level_per_eV_per_atom": 0.82, "unenhanced_sommerfeld_coefficient_mJ_per_K2_per_mol_of_atoms": 1.93, "density_g_per_cm3": 6.64, "volume_Å3_per_atom": 31.76, "magnetic_order": "ferromagnetic", "kind_of_order_is_decided_in_this_method": false, "net_moment_μB_per_formula_unit": 0.51, "formation_energy_with_spin_orbit_eV_per_atom": -0.123, "band_gap_with_spin_orbit_eV": 0.0, "dimensions_of_bonding": 2, "is_polar": false, "nearest_neighbours_Å": {"La–Co": 2.76, "La–Ir": 2.85}, "neighbours": {"La": "2 Co at 2.76 Å, 1 Ir at 2.85 Å and 7 La (1 at 3.69, 2 at 3.82 and 4 at 4.04 Å)", "Co": "6 La at 2.76 Å [octahedron, angles 84 to 94°]", "Ir": "6 La at 2.85 Å [octahedron, angles 84 to 96°]"}, "lowest_mixture_of_other_formulas": [{"formula": "La7Ir3", "space_group": "P6_3mc", "share_of_atoms": 0.37, "formation_energy_eV_per_atom": -0.604, "structure_is_from": "the Materials Project"}, {"formula": "LaCo", "space_group": "P6_3/mmc", "share_of_atoms": 0.321, "formation_energy_eV_per_atom": -0.054, "structure_is_from": "our own calculations"}, {"formula": "La4Co", "space_group": "I4_1/amd", "share_of_atoms": 0.309, "formation_energy_eV_per_atom": -0.035, "structure_is_from": "Alexandria"}], "energy_above_that_mixture_meV_per_atom": 118}, "structure": {"cell": {"a": 7.095, "c": 6.557}, "sites": [["La", "6k", 0.3433, 0, 0.2244], ["Co", "2c", "1/3", "2/3", 0], ["Ir", "1a", 0, 0, 0]], "relaxed_in": "r²SCAN+rVV10", "before_relaxation": {"source": "a calculated one from the Alexandria database", "space_group": "P-31m", "cell": {"a": 7.169, "c": 6.612}, "sites": [["La", "6k", 0.3424, 0, 0.223], ["Co", "2c", "1/3", "2/3", 0], ["Ir", "1a", 0, 0, 0]]}}, "notes_on_the_results": {"notes": ["The strongest bonds, judged by their lengths, form layers, and the shortest contact between those is La–La at 4.24 Å.", "The formation energy is relative to double hcp La, ferromagnetic fcc Co (lower in r²SCAN+rVV10 than its usual form) and fcc Ir.", "The magnetic order is undecided, since no order with opposed spins was tried. DFT often gives a metal weak moments that the real one lacks, so this one's may not be real.", "Its states at the Fermi level have no value with spin–orbit coupling, since the ground state and the further runs with it and without it don't all have the same net moment, which may or may not be the coupling's doing."]}, "run_times": {"relaxation_and_ground_state": ["The learned potential PET-OMat, first guess at the structure, which DFT may not use (9 atoms): 10 s on 4 vCPUs (AMD EPYC).", "Our DFT code, r²SCAN+rVV10 single point, 2 runs (9 atoms): 16 s (192 k-points, light settings) and 28 s (4×4×4 k-mesh, spin-polarised) on 4 vCPUs (AMD EPYC).", "Our DFT code, r²SCAN+rVV10 single point, 3 runs (9 atoms, spin-polarised): from 11 s (192 k-points, light settings) to 31 s (392 k-points) on 16 vCPUs (AMD EPYC), summing to 57 s.", "Our DFT code, r²SCAN+rVV10 relaxation (9 atoms, 150 k-points, spin-polarised, 4 steps): 29 s on 16 vCPUs (AMD EPYC).", "Our DFT code, r²SCAN+rVV10 single point with band energies (9 atoms, 392 k-points, bands at 116 k-points, spin-polarised): 48 s on 16 vCPUs (AMD EPYC).", "Our DFT code, r²SCAN+rVV10 single point with density of states (9 atoms, 80 k-points, 640-point k-mesh for the density of states, spin-polarised): 24 s on 16 vCPUs (AMD EPYC).", "Our DFT code, r²SCAN+rVV10+SOC single point with density of states (9 atoms, 80 k-points, 640-point k-mesh for the density of states): 82 s on 16 vCPUs (AMD EPYC).", "Together these used 68 vCPU-minutes."]}}